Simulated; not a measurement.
{"series": "The size of Li on a site of Al in metals", "what_changes": "the host", "about": "These values are gathered from the members' own records, and the series may have further members that aren't given here. A pair of members is compared in the methods that have both. The methods disagree on it if two put it in opposite orders, each by more than any stated margin, and it's otherwise too close to tell if one is within that margin. Signs are counted likewise. A percentage is null where the mean size is within the margin. Agreement between methods doesn't show that they're right.", "quantities": [{"quantity": "the relaxation volume, in Å³", "methods_and_checks": ["Plane-wave PAW DFT, from supercells' stresses, with each method on its own lattice. On about 4×4×4 k-points the main method (PBEsol, or RPBE in Fe, Co and Ni) missed 63 measured volumes of solutes and vacancies in elemental metals by just over 25% of their mean size on average, with every clear sign right, which narrowly fails a mark that was set beforehand. It was worst in iron and for both vacancies that were checked, whose contractions came out about twice the measured ones. No compound was checked. The series' departures from straight lines depend on the k-mesh, and are unsure."], "members": [{"member": "B2 NiAl", "PBEsol": -1.7, "r²SCAN": -1.6, "RPBE": -1.2}, {"member": "B2 RuAl", "PBEsol": -1.6, "r²SCAN": -1.5, "RPBE": -1.2}, {"member": "L1₂ Al3Sc", "PBEsol": 1.5, "r²SCAN": 2.1, "RPBE": 1.8}, {"member": "θ-phase CuAl2", "PBEsol": -0.7, "r²SCAN": 0.1, "RPBE": 0.0}], "agreement": {"margin": 0.7, "all methods": {"on_each_member's_sign": {"agree": 3, "disagree": 0, "too_close_to_tell": 1}, "on_each_pair's_order": {"agree": 5, "disagree": 0, "too_close_to_tell": 1}}, "r²SCAN against PBEsol": {"on_each_member's_sign": {"agree": 3, "disagree": 0, "too_close_to_tell": 1}, "on_each_pair's_order": {"agree": 5, "disagree": 0, "too_close_to_tell": 1}, "mean_difference": 0.4, "mean_absolute_difference_as_percent_of_the_mean_size": 29.1, "mean_absolute_difference_in_changes_between_members_as_percent_of_their_mean_size": 24.8}, "RPBE against PBEsol": {"on_each_member's_sign": {"agree": 3, "disagree": 0, "too_close_to_tell": 1}, "on_each_pair's_order": {"agree": 5, "disagree": 0, "too_close_to_tell": 1}, "mean_difference": 0.475, "mean_absolute_difference_as_percent_of_the_mean_size": 34.5, "mean_absolute_difference_in_changes_between_members_as_percent_of_their_mean_size": 12.4}}}]}